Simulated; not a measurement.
{"formula": "LiTbSe2", "space_group": "R-3m", "property": "lattice thermal conductivity", "of": {"temperature_K": 300}, "method": {"name": "the phonons' Boltzmann equation with three-phonon, four-phonon and isotope scattering, and wave-like tunnelling between branches, on forces from r²SCAN", "program": "Our DFT code, phono3py 4.13 and FourPhonon 1.3, with our own scripts for the force constants", "known_error": "In our tests near 300 K, some in PBEsol, crystals that were too anharmonic for this method or had imaginary modes came out at 0.3 to 4 times the measured value."}, "notes": ["The crystal is taken as perfectly ordered, and any mixing of its elements on one kind of site, as in a solid solution, would usually lower the conductivity, and greatly if their masses differ widely.", "Wavevectors q are in the reciprocal axes of the conventional cell.", "Our tests of these vibrations against measurement had no crystal with a partly filled 4f shell in the core.", "The remaining notes are on the crystal's structure and ground state.", "Tb is calculated as trivalent, with its 4f electrons held in the core, so their moment and levels are left out. Its PAW file is pslibrary's, regenerated with an added f projector that was set by agreement with VASP.", "The gap in r²SCAN is typically 20 to 30% too narrow, by our tests."], "caution": "Some of these results are doubtful; see the notes after them.", "values": {"conductivity_W_per_m_K": null}, "structure": {"cell": {"a": 4.074, "c": 19.484}, "sites": [["Li", "3a", 0, 0, 0], ["Tb", "3b", 0, 0, 0.5], ["Se", "6c", 0, 0, 0.2507]], "relaxed_in": "r²SCAN", "starting_structure": "a calculated one from the Materials Project"}, "ground_state": {"method": "r²SCAN", "program": "our DFT code", "energy_above_hull_meV_per_atom": 0, "magnetic_order_without_4f_moments": "none"}, "notes_on_the_results": {"notes": ["The conductivity isn't settled, since at 300 K the calculated widths of its phonons are on average 12.6% of their frequencies, and we trust this perturbation theory only up to 8%. Without four-phonon scattering, whose calculated rates are unsure once they are so high, the mean width would be 3.5%. The fitted force constants give no imaginary phonon.", "The solution itself came to 1.55 W/(m K), as a mean over directions. That and the figures below may be far off, and count as no values. In our tests, crystals that were too anharmonic mostly came out at 0.4 to 0.9 times their measured conductivities, but CuI at 4 times. The force constants were fitted to the forces in 108 randomly displaced supercells, with Born charges found by perturbation theory in our DFT code with r²SCAN.", "By direction, the solution came to 1.94 W/(m K) in the plane of a and b, and 0.76 along c.", "The heat capacity is 1.71 MJ/(m³ K). In displacements as large as classical thermal motion's, the cubic forces are 21% of the harmonic ones. The strongest bonds set that figure, which says little of a loosely held atom. Over all the modes, most of which carry little heat, the phonons' widths are on average 12.6% of their frequencies, and would be 3.5% without four-phonon scattering. Four-phonon collisions make 20% of the scattering of those that carry the heat.", "Half of the heat is carried by phonons below 56 cm⁻¹, and nine tenths below 96, in a spectrum that reaches 310. Half is carried by free paths of over 9.2 nm, in modes that hold 2.6% of the heat capacity. Half is carried by phonons that are faster than 2.0 km/s, and half by those that live longer than 4.7 ps. These medians follow whichever modes still carry the heat, so more scattering can raise them. Those figures are of the mean over directions. In the worst one, half of the heat is carried by modes that hold 0.28% of the heat capacity, and the carriers' velocities have a median component that way of 1.5 km/s, and their lifetimes a median of 8.3 ps. In the best, those are 1.8%, 1.6 km/s and 4.6 ps.", "By frequency, in steps of 20 cm⁻¹ from zero, the shares of the heat are 9, 20, 26, 24, 13, 1, 2 and 1%, with 4% above 160. By branch, counted from the lowest at each wavevector, the first 6 carry 12, 45, 36, 1, 1 and 1%, and the other 6 together 5%.", "These are the 8 modes with the largest shares of the heat on this mesh of 3,249 wavevectors, each with its number of equivalent wavevectors, its frequency, speed and lifetime, and their joint share: branch 3 at q = (1/19, 0, 0), ×6, 21 cm⁻¹, 4.1 km/s, 25 ps, 4.1%; branch 2 at q = (1/19, 0, 1/3), ×6, 17 cm⁻¹, 2.2 km/s, 48 ps, 2.2%; branch 2 at q = (1/19, 0, 0), ×6, 12 cm⁻¹, 2.5 km/s, 27 ps, 1.6%; branch 2 at q = (0, 1/19, 1/3), ×6, 17 cm⁻¹, 2.3 km/s, 31 ps, 1.6%; branch 2 at q = (2/19, 0, 1/3), ×6, 27 cm⁻¹, 2.2 km/s, 40 ps, 1.4%; branch 3 at q = (0, 0, 1/3), ×2, 19 cm⁻¹, 3.3 km/s, 28 ps, 1.3%; branch 2 at q = (1/19, 1/19, 2/3), ×12, 32 cm⁻¹, 2.0 km/s, 24 ps, 1.3%; branch 1 at q = (1/19, 0, 1/3), ×6, 17 cm⁻¹, 2.2 km/s, 24 ps, 1.2%. The modes nearest Γ also stand for the longer waves that the mesh misses, so their shares, and those of the lowest frequencies, depend on the mesh. The four-phonon rates are sampled at random, so the lifetime and share of a mode that is scattered mostly that way can be far off.", "It would be 32% higher without four-phonon scattering, the same with one isotope of each element, and the same by relaxation times. Tunnelling between modes gives 10% of it, or 0.16 W/(m K), which is left out of the shares of the heat above. Our own correction for the longest sound waves, which phono3py's mesh samples poorly, gives 5% of the conductivity. In grains of 100 nm, whose walls scatter every phonon, it is 1.33 W/(m K), or 86% as much. That includes 0.16 W/(m K) of tunnelling, which was calculated again with the walls' scattering added to the modes' widths. Of the heat in those grains, tunnelling aside, half is carried below 60 cm⁻¹ and nine tenths below 101, and the lowest three branches carry 91%. With tunnelling, the conductivity within such a grain is 1.69 W/(m K) along a, 1.69 along b and 0.61 along c. Tunnelling isn't calculated again for the mean values without four-phonon scattering and with one isotope of each element, but is held at 0.16 W/(m K).", "By the fitted force constants, the lowest optical mode at Γ is 117 cm⁻¹, moving the atoms mostly perpendicular to c, with 47% of its kinetic energy on Tb, 36% on Se and 17% on Li; and the lowest mode of the waves that double the cell, at q = (0, 0, 3/2), is 30 cm⁻¹, moving the atoms mostly perpendicular to c, with 57% of its kinetic energy on Tb and 43% on Se. Under 40 cm⁻¹ the fit can be off by tens of cm⁻¹, and can hide a weak instability. A mode can be low because its atoms are heavy, so these shares needn't show which atom is held most loosely.", "At 300 K its phonons are strongly damped. Heat then also shifts their frequencies, which is left out, and can change the value by a third or more. The 4f levels of Tb, which scatter phonons and hold heat in a real crystal, are left out.", "A separate calculation of its harmonic spectrum, by frozen waves, found no imaginary mode at its own wavevectors.", "The remaining notes are on the crystal's structure and ground state.", "Learned potentials relaxed some other structures of this formula and put them higher, and DFT didn't calculate them, so one may still be lower."]}, "run_times": {"this_property": ["Drawing of randomly displaced supercells: 1 s on 4 vCPUs (Intel Xeon).", "Our DFT code, r²SCAN single point, 16 runs: from 13 s (32 atoms, 12 k-points) to 23 s (32 atoms, 24 k-points) on 16 vCPUs (AMD EPYC), summing to 4.6 min.", "Our DFT code, r²SCAN single point, 96 runs: from 9 s (16 atoms, 2×2×2 k-mesh) to 56 s (32 atoms, 2×2×2 k-mesh) on 4 vCPUs, summing to 41 min.", "Our DFT code, r²SCAN DFPT permittivity and Born charges with their ground state (4 atoms, 108 k-points, 864-point k-mesh for the field's response in a reduced basis, 1,176-point k-mesh for the sum of the electric susceptibility): 3.5 min on 4 vCPUs (AMD EPYC).", "phono3py and FourPhonon, phonon Boltzmann transport with three-phonon scattering and randomly sampled four-phonon processes, after a fit of force constants to given forces (4 atoms, 3,249 three-phonon q-points): 2.2 min on 16 vCPUs (AMD EPYC).", "Together these used 4.7 vCPU-hours."]}}